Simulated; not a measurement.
{"defect": "a vacancy of O", "place": "3.3 Å from the electrode's outer plane at interface 1, in the amorphous HfO₂", "stack": "amorphous HfO₂ between Ru(0001) electrodes", "series": ["A vacancy of O, in a stack of amorphous HfO₂ between Ru(0001) electrodes, by its depth"], "model": "The clean cell has 204 atoms and an area of 95 Å², with sides of 9.8 and 9.8 Å. It repeats the electrode and the oxide with no vacuum, so it's a shorted capacitor with two interfaces, whose outer planes of metal are 19.0 Å apart. The electrode is 5 atomic planes of hcp Ru(0001). It has r²SCAN's lattice. The oxide has its exact formula, with no further oxygen for the electrode. So thin a glass lies partly in layers along the electrodes. The learned potential PET-MAD melted the oxide and cooled it over 19 ps to its bulk's density, with springs that kept the electrode whole and the layers from mixing. r²SCAN took the lowest of 2 such stacks, tried 14 local disturbances on it (none of the last round lowered it by over 0.06 eV), and relaxed its atoms and period. It is one model, and a real interface has many structures. A barrier comes from a straight line through the oxide's inner potentials, extended towards the metal, though in a glass they can bend. ", "method": "Plane-wave PAW DFT, with waves that fade out about a cutoff of 510 eV and end at 561, a shifted 2×2×1 k-mesh and 0.2 eV of Gaussian smearing, extrapolated to none. The meta-GGA r²SCAN relaxed all the atoms. The screened hybrid HSE06, the meta-GGA LAK and the GGA PBEsol are single points on its structures. Each functional's last run had a search for lower electronic states, and a free spin unless a note says otherwise. A hybrid gives the oxide the widest gap of these, and is the least suited to the metal. The learned potential PET-MAD relaxed 8 starts at this site. r²SCAN relaxed 1 of the resulting forms. Before r²SCAN's lowest form was chosen, another learned potential relaxed 64 distortions of the best so far, which gave no new form to try. The lattice is the clean stack's. Every formation energy includes r²SCAN's step to a 4×4×1 mesh, which is +0.01 eV. The oxide's band edges are its bulk's in the same functional, lined up by the potential at its inner atoms. A glass's lie in the tails of its bands. The cell is neutral, so any charge on the defect comes from the electrodes, whose Fermi level sets it. Every value is for this cell's 10.5 × 10¹³ defects per cm², with no correction to a lone defect. Inside the oxide that density favours smaller charges, lowers a positive defect's levels and raises a negative one's. No value has vibrations or temperature.", "known_errors": "Against 10 measured barriers for electrons, in stacks with stoichiometric interfaces, HSE06 was 1.34 eV off on average (42% of their size), mostly too low. That failed our check, as it did no better between like cases than predicting no change. Against 8 measured barriers for electrons, in stacks with oxidised interfaces, HSE06 was 0.80 eV off on average (25% of their size), mostly too low. That failed our check, as it did no better between like cases than predicting no change. A defect's shift of the barrier had the measured sign in 9 of 9 cases in HSE06, as a median over sites, though 7 of those medians were under 0.1 eV. No formation energy or size of a shift was checked. Where this model's barriers differ from a real gate's, a defect inside the oxide can take another charge there, and its energy differs by about its charge times that. In r²SCAN, doubling the cell's area (at one k-point) lowered the formation energies of charged defects inside the oxide by 0.07 to 0.21 eV in HfO₂ (four cases, averaging 3.5% of their mean size) and by 0.4 to 0.5 eV in SiO₂ (three, 23%). It moved two in amorphous Al₂O₃ by −0.1 and +0.7 eV, the second of which had rebuilt the small cell's glass, and two at an interface by up to 0.06 eV. A harder search, from other random starts, agreed within 0.02 eV in 22 of 23 sampled cases, and lowered one O vacancy in a glass by 1.4 eV (23%). Both used only PET-MAD. Further starts from another learned potential lowered 5 of 50 cases by over 0.1 eV, by a median of 0.4 eV (19%) and up to 4.8, and the method says whether this case had those. No search annealed, so a lower form can still be missed, above all in a glass.", "notes": ["With a free spin HSE06 makes a false magnet of this electrode (0.26 μB on its average atom), so its values here have no spin.", "In LAK the spins of far atoms differ from the clean stack's, which adds noise to that energy."], "conventions": "A formation energy exchanges atoms with O₂ molecules. Edges and peaks count from the Fermi level, and the near atoms' places from the defect, with z rising through the oxide from interface 1 to 2. The barrier runs from the Fermi level to the oxide's conduction edge. The bands' shift fades towards a far electrode because the two are shorted. The barrier's shift follows that of the bands back to the nearer interface, and a positive one raises the electrode's effective work function. A peak is one in the density of Kohn–Sham states on the oxide's atoms near the defect, between −5 and +2.8 eV, and isn't a charge transition level. An orbital of both spins that lay wholly on those atoms would count as two states. The energy of moving this site's O atom elsewhere is the vacancy's formation energy plus that of the O in its new place, in a separate cell with r²SCAN's structure, so the two don't interact. A negative scavenging energy means that the electrode's interior would take it. An O that is added at the interface often takes another's site and pushes that one along it or into the oxide, so its energy depends on this model's structure.", "the_site_in_the_clean_stack_in_r²SCAN": [{"atom": "O168", "bonds_angstrom": ["Hf 2.10", "Hf 2.12", "Hf 2.14"], "bader_charge": -1.38}], "formation_energy_eV": {"HSE06": 5.22, "LAK": 5.65, "r²SCAN": 5.57, "PBEsol": 5.25}, "scavenging_energies_eV": {"between the electrode's inner atoms": {"HSE06": 6.29, "LAK": 6.74, "r²SCAN": 6.49, "PBEsol": 6.04}}, "moving_its_O_to_the_nearer_interface_eV": {"HSE06": 1.73, "LAK": 2.18, "r²SCAN": 1.92, "PBEsol": 1.63}, "electron_barrier_of_the_clean_interface_eV": {"HSE06": 2.34, "LAK": 1.93, "r²SCAN": 1.87, "PBEsol": 1.6}, "shift_of_that_barrier_eV": {"HSE06": -0.44, "LAK": -0.4, "r²SCAN": -0.39, "PBEsol": -0.36}, "agreement_of_the_functionals": {"formation_energy": "the same sign in all, with a spread of 0.43 eV, or 8% of its mean size", "shift_of_the_barrier": "the same sign in all, with a spread of 0.08 eV, or 20% of its mean size"}, "relaxed_structure": {"r²SCAN": {"bonds_angstrom": {"Hf103": {"O120": 2.02, "O86": 2.08, "O111": 2.08, "O191": 2.18, "Ru66": 2.65}, "Hf150": {"O190": 1.98, "O158": 2.01, "O97": 2.14, "O152": 2.15, "O88": 2.22, "O191": 2.28}, "Hf108": {"O132": 1.97, "O155": 2.07, "O141": 2.13, "O152": 2.19, "Ru62": 2.91, "Ru61": 2.95}}, "distances_across_the_vacancy_angstrom": {"Hf150–Hf108": {"now": 3.93, "clean": 3.35}, "Hf103–Hf150": {"now": 3.95, "clean": 3.55}, "Hf103–Hf108": {"now": 4.48, "clean": 3.85}}, "largest_move_of_a_host_atom_angstrom": {"within 5 Å": 0.45, "beyond": 0.17}, "near_atoms_angstrom": {"O191": [-0.65, -1.71, 1.3], "Hf150": [-0.25, 0.32, 2.27], "O152": [1.63, 0.93, 1.43], "Hf103": [-0.98, -2.02, -0.84], "Hf108": [2.25, 1.07, -0.67], "O141": [2.92, -0.8, 0.09], "O122": [-2.93, 0.74, -0.64], "O158": [-0.46, 2.32, 2.19], "O114": [-1.02, 2.74, -1.5], "O155": [1.54, 2.94, -0.12], "O111": [-2.88, -1.84, 0.0], "O86": [0.7, -3.23, -0.94], "O97": [1.24, -0.99, 3.08], "Ru66": [-0.99, -0.93, -3.26], "Ru62": [1.57, -0.29, -3.15], "O88": [-2.36, -0.24, 2.72], "Ru65": [-0.25, 1.67, -3.23], "O190": [-0.4, 0.52, 4.24], "O120": [-1.79, -3.84, -1.11], "O132": [4.18, 1.12, -1.08], "Ru61": [2.35, 2.35, -3.33]}}}, "electrons": {"HSE06": {"oxide_edges_nearest_the_defect_in_the_clean_stack_eV": {"valence": -3.19, "conduction": 2.37}, "those_edges_as_the_layer_of_defects_shifts_them_eV": {"valence": -3.49, "conduction": 2.07}, "peaks_that_it_adds_in_that_gap": "none found", "bader_electrons_gained_by_the_electrode": 0.75, "bader_charges": {"Hf103": 2.36, "Hf150": 2.7, "Hf108": 2.4}, "their_changes_from_the_clean_stack": {"Hf103": -0.19, "Hf150": -0.06, "Hf108": -0.21}, "shift_of_the_oxide's_bands_eV_by_distance_from_that_interface": {"5 Å": -0.3, "8 Å": -0.26, "10 Å": -0.21, "13 Å": -0.14, "15 Å": -0.06}}, "LAK": {"oxide_edges_nearest_the_defect_in_the_clean_stack_eV": {"valence": -2.63, "conduction": 1.95}, "those_edges_as_the_layer_of_defects_shifts_them_eV": {"valence": -2.9, "conduction": 1.68}, "peaks_that_it_adds_in_that_gap": [{"eV": 1.41, "state": "empty", "states_on_the_near_atoms": 1.2, "mostly_on": ["Hf150", "Hf103", "O191", "Hf108"]}], "bader_electrons_gained_by_the_electrode": 0.76, "bader_charges": {"Hf103": 2.35, "Hf150": 2.69, "Hf108": 2.39}, "their_changes_from_the_clean_stack": {"Hf103": -0.19, "Hf150": -0.06, "Hf108": -0.21}, "spin_on_the_near_atoms_muB": 0.04, "shift_of_the_oxide's_bands_eV_by_distance_from_that_interface": {"5 Å": -0.27, "8 Å": -0.24, "10 Å": -0.19, "13 Å": -0.12, "15 Å": -0.05}}, "r²SCAN": {"oxide_edges_nearest_the_defect_in_the_clean_stack_eV": {"valence": -2.55, "conduction": 1.89}, "those_edges_as_the_layer_of_defects_shifts_them_eV": {"valence": -2.82, "conduction": 1.63}, "peaks_that_it_adds_in_that_gap": "none found", "bader_electrons_gained_by_the_electrode": 0.71, "bader_charges": {"Hf103": 2.3, "Hf150": 2.65, "Hf108": 2.34}, "their_changes_from_the_clean_stack": {"Hf103": -0.19, "Hf150": -0.06, "Hf108": -0.22}, "spin_on_the_near_atoms_muB": 0.0, "shift_of_the_oxide's_bands_eV_by_distance_from_that_interface": {"5 Å": -0.27, "8 Å": -0.23, "10 Å": -0.19, "13 Å": -0.12, "15 Å": -0.05}}, "PBEsol": {"oxide_edges_nearest_the_defect_in_the_clean_stack_eV": {"valence": -2.27, "conduction": 1.62}, "those_edges_as_the_layer_of_defects_shifts_them_eV": {"valence": -2.5, "conduction": 1.39}, "peaks_that_it_adds_in_that_gap": "none found", "bader_electrons_gained_by_the_electrode": 0.64, "bader_charges": {"Hf103": 2.18, "Hf150": 2.54, "Hf108": 2.22}, "their_changes_from_the_clean_stack": {"Hf103": -0.19, "Hf150": -0.06, "Hf108": -0.21}, "spin_on_the_near_atoms_muB": 0.0, "shift_of_the_oxide's_bands_eV_by_distance_from_that_interface": {"5 Å": -0.24, "8 Å": -0.21, "10 Å": -0.17, "13 Å": -0.11, "15 Å": -0.05}}}, "run_times": ["search of the defect's forms with the learned potential PET-MAD, 3 runs (203 to 205 atoms): 196 to 290 s each on 16 vCPUs (AMD EPYC).", "relaxation with r²SCAN, 17 runs (203 to 205 atoms): 102 to 609 s each on 16 vCPUs (AMD EPYC).", "single point with r²SCAN, 8 runs (203 to 205 atoms): 448 to 1,947 s each on 16 vCPUs (AMD EPYC).", "relaxations with a learned potential, and not DFT, 3 runs (203 to 205 atoms): 6 to 16 s each on one shared H100.", "single point with HSE06, 4 runs (203 to 205 atoms): 63 to 1,235 s each on one H200.", "single point with LAK, 4 runs (203 to 205 atoms): 3,560 to 6,884 s each on 16 vCPUs (AMD EPYC).", "single point with PBEsol, 4 runs (203 to 205 atoms): 479 to 1,275 s each on 16 vCPUs (AMD EPYC, Intel Xeon).", "survey of an interstitial's places with the learned potential PET-MAD, 2 runs (205 atoms): 71 to 124 s each on 16 vCPUs (AMD EPYC).", "single point with HSE06 (205 atoms): 74 s on one H100."]}